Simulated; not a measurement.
{"formula": "InGaP2", "space_group": "R3m", "property": "spin–orbit splittings at the band edges", "method": {"name": "r²SCAN with spin–orbit coupling", "program": "dft", "known_error": "In our tests on 11 semiconductors with no atom heavier than tellurium, r²SCAN's split-off energies were typically 5% under the measured ones (in Carrier and Wei, arXiv:cond-mat/0403409), while its gaps are usually too narrow, and its spin splittings have had only one test against measurement (Sakano et al., arXiv:1205.3005)."}, "notes": ["The bands, and so the gap, were made self-consistent with spin–orbit coupling, with no atom moved."], "caution": "The crystal's structure or ground state is in some doubt; see the notes after the results.", "values": {"r²SCAN_gap_without_the_coupling_eV": 1.09, "r²SCAN_gap_with_the_coupling_eV": 1.06, "valence_top_at": "Γ", "conduction_bottom_at": "Γ", "valence_spin_splitting_meV": 0, "valence_spin_splitting_coefficient_α_eV_Å": "under 0.05", "conduction_spin_splitting_meV": 0, "conduction_spin_splitting_coefficient_α_eV_Å": "under 0.05"}, "measured": ["Measured: band gap 1.85 eV (CuPt-ordered, 298 K, ordered alloy, smallest gap observed).", "Measured: band gap 1.8 eV (spontaneously ordered sample, approximate value)."], "structure": {"cell": {"a": 4.014, "c": 19.761}, "sites": [["In", "3a", 0, 0, 0], ["Ga", "3a", 0, 0, 0.4997], ["P", "3a", 0, 0, 0.1293], ["P", "3a", 0, 0, 0.6187]], "relaxed_in": "r²SCAN", "starting_structure": "a calculated one from the Materials Project"}, "ground_state": {"method": "r²SCAN", "program": "dft", "energy_above_hull_meV_per_atom": 42, "magnetic_order": "none"}, "notes_on_the_results": {"notes": ["Without the coupling, the valence edge at Γ has three levels within 210 meV. With it, the second pair of levels there lies 54 meV lower than the first, and the third 255 meV lower. The closest fit to one threefold level has a split-off energy of 98 meV. That doesn't count as a value, since unrelated levels can fit an energy so far under their spread by chance.", "Without the coupling, the conduction edge isn't a threefold level that lies clear of the other bands, so it gets no split-off energy.", "Spins at the valence edge: the band's two branches lie within 1 meV of each other. Near Γ they have no splitting that is linear in k, or one with a coefficient under 0.05 eV Å.", "Spins at the conduction edge: the band's two branches lie within 1 meV of each other. Near Γ they have no splitting that is linear in k, or one with a coefficient under 0.05 eV Å.", "The remaining notes are on the crystal's structure and ground state.", "Another structure of this formula, one from Alexandria in space group I-42d, lies 30 meV per atom below the crystal.", "At its size, the gap in r²SCAN is typically 20 to 40% too narrow, by our tests, and can be under half the real one."]}, "run_times": {"this_property": ["r²SCAN+SOC single point with band energies (4 atoms, 108 k-points, with a search for the band edges over many further k-points): 7 s on 16 vCPUs (AMD EPYC)."]}}